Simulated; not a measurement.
{"material": "amorphous SiO₂/largely crystalline HfO₂ with an oxide layer of Tc, at 10.9×10¹⁴ cations/cm²", "family": "thinner and thicker dipole layers between amorphous silica and largely crystalline hafnia", "design": {"dopant": "Tc", "codopant": null, "share": 50, "cations": 12}, "added_cations_1e14_per_cm2": {"Tc": 10.88}, "method": "Learned potentials made this structure. NEP89 quenched the two films, and PET-MAD relaxed them, and then, with every mass set to 25 u, melted the middle of the stack at 5000 K, held it at 3200 K for 4.5 ps, cooled it to 1400 K in 9 ps and then to 100 K, and relaxed it. r²SCAN at 500 eV (PAW, Γ point, dipole correction) then relaxed it for up to 12 steps, towards 0.12 eV/Å. Atoms tagged 0 stayed where the potentials put them, and those tagged 2 moved as one body. The undoped stacks' and crystalline oxides' values were calculated beforehand in the DFT code, with the same PAW files. A threshold shift is the vacuum step of a blank, which is the same stack with a layer of HfO₂, less this stack's. In trials with Tc alone, at eight cations a cell, no chain of bonds joined the silica to the hafnia in 8 of 11 cells. The shift of such a cell is that of two separate faces with the oxide between them, and not of a bonded gate stack. The blank's layer has as many cations as this one. What HSE06 adds to the blank is taken from a blank with eight. No cell was tested for whether bonds still join the silica to the hafnia.", "check_against_measurements": "At this dose the method failed its check. With La, Al and Y, mean shifts from the blank were 0.37 V off, where predicting no shift gives 0.29, though the three came out in the measured order. From the stack with no layer, which wasn't the check's zero, they were 0.20 V off. The measured values were interpolated or scaled from other doses, and the other elements and quantities are unchecked at this one. No measured shift was compared for Tc.", "limits": "There is no silicon channel, gate metal or fixed charge, and the layer was put at the interface by hand. The potentials have no explicit long-range electrostatics. PET-MAD's energies favour large dipoles more than r²SCAN's do, so it probably exaggerates differences between layers. The slab's free faces can set its gap. The melt's height is fixed by an assumed volume for each oxide, which the added thickness mostly repeats.", "note": "This is one small glass. Its step scatters from glass to glass by 0.6 to 1.2 V, depending on the layer, so only the mean of many is a prediction. A state's shares are as the DFT code divides it among the atoms, and another division would give other shares.", "zero_of_the_shifts": "The blank only adds HfO₂ to HfO₂, which should shift nothing, yet its vacuum step lies 0.41 ± 0.05 V from that of the stack with no layer, for an unknown cause. So the zero of these shifts is unsure by about that much, and those from the blank were mostly more negative than the measured ones.", "r2SCAN": {"vacuum_step_hafnia_less_silica_eV": -1.357, "slab_gap_eV": 1.503, "highest_filled_state_shares": {"O": 0.97, "Si": 0.0, "Hf": 0.02, "Tc": 0.01}, "lowest_empty_state_shares": {"O": 0.48, "Si": 0.0, "Hf": 0.03, "Tc": 0.49}, "threshold_shift_V": -0.096, "largest_force_left_eV_per_angstrom": 0.227, "dopants": {"Tc": {"effective_coordination_number": 3.92, "oxygen_bond_angstrom": 1.721, "share_of_its_oxygens_on_Si": 0.12, "share_of_its_oxygens_on_Hf": 0.36}}, "Si_O_Si_bridges": 45, "oxygens_on_one_Si": 6, "O_O_bonds": 0}, "structure_from_the_learned_potentials": {"cell_angstrom": [10.5, 10.5, 35.0], "elements": "O Si O Si O O Si Si O Si O Si O O O O Si O O O O Si Si O O O Si O O O O O Si O O O O Si O O O O Si O O Si Si Si O O O Si O O Si O O O O O O Si Si O O O O O Si Si Si Si O O O O O Hf O Hf O Hf O O O O Hf O O O Hf O O O Hf Hf O O O O O Hf O O O Hf O O O O O Hf Hf Hf Hf Hf Hf O O Hf O O O O Hf Hf O Hf O O Hf O Hf O O O O Hf Hf Hf O O O O O O O O O O O O O O O O O O O O O O O Tc Tc O O O Tc O Tc O O O Tc O O Tc O Tc O O O Tc O Tc Tc O O Tc O O O O O O Tc O", "tags": "110001111000001110101000011001101010100010010100000011001001111111111100121211121111221212211211111221221222122112122122212212122222111122121211111111111111111111111111111111111111111111111111111111", "positions_angstrom": [[5.943, 9.912, 22.429], [6.332, 2.519, 11.768], [5.775, 4.204, 5.393], [0.482, 7.724, 6.036], [7.397, 4.171, 7.403], [2.783, 3.558, 9.732], [5.696, 10.23, 10.93], [2.38, 8.476, 12.422], [6.49, 3.902, 12.673], [7.151, 4.893, 5.956], [1.87, 5.605, 8.272], [2.647, 4.184, 8.282], [4.549, 8.046, 6.294], [10.038, 4.964, 7.268], [7.277, 2.652, 9.489], [6.087, 5.622, 10.654], [5.913, 6.905, 9.724], [0.224, 9.252, 5.492], [7.346, 7.727, 9.674], [6.677, 8.81, 7.407], [5.762, 0.994, 11.939], [1.114, 0.074, 5.945], [10.056, 5.0, 5.637], [2.691, 8.866, 8.198], [0.391, 0.531, 7.313], [3.019, 4.664, 12.068], [3.521, 3.412, 11.156], [0.072, 7.45, 7.612], [1.223, 1.496, 5.164], [10.195, 6.06, 9.801], [9.598, 3.675, 10.35], [8.544, 4.627, 5.132], [3.398, 8.823, 9.711], [0.797, 4.043, 5.156], [2.088, 9.952, 13.139], [3.434, 2.932, 5.448], [6.828, 10.213, 9.734], [5.918, 7.465, 6.925], [4.088, 4.281, 7.547], [10.306, 6.548, 5.154], [3.796, 7.844, 12.864], [8.363, 1.619, 7.498], [0.286, 5.98, 8.292], [7.95, 2.114, 11.714], [2.669, 10.062, 5.998], [6.811, 5.389, 12.098], [9.507, 0.617, 8.12], [7.537, 9.067, 8.753], [5.611, 6.534, 8.218], [2.092, 7.518, 5.984], [8.942, 9.605, 8.225], [4.738, 3.371, 6.35], [7.72, 1.236, 14.411], [9.619, 1.2, 9.65], [7.131, 2.637, 7.888], [1.788, 3.089, 7.41], [8.408, 5.578, 11.827], [5.706, 2.26, 7.121], [6.842, 6.506, 5.988], [6.169, 6.546, 13.028], [4.232, 10.165, 10.167], [8.694, 2.351, 10.314], [5.396, 7.978, 13.061], [4.517, 7.684, 10.027], [2.664, 2.324, 12.063], [2.224, 8.542, 10.808], [5.97, 8.962, 11.92], [9.888, 9.872, 13.903], [0.887, 9.265, 14.041], [9.754, 5.12, 11.053], [1.808, 2.898, 5.772], [3.081, 8.616, 6.632], [5.028, 1.31, 23.955], [2.117, 8.941, 29.864], [9.082, 4.24, 22.193], [5.617, 8.939, 29.86], [7.463, 5.529, 24.094], [0.516, 6.578, 25.728], [9.218, 1.214, 18.857], [3.868, 2.541, 29.426], [10.361, 0.772, 24.046], [5.877, 9.472, 24.5], [8.119, 1.109, 21.446], [0.116, 8.497, 25.342], [3.87, 4.011, 28.035], [7.37, 4.01, 28.044], [6.505, 1.677, 22.684], [2.126, 6.498, 29.808], [10.457, 4.013, 18.67], [0.367, 4.014, 28.047], [7.367, 2.537, 29.43], [4.951, 7.492, 21.396], [7.621, 8.452, 25.034], [9.117, 6.497, 29.815], [3.77, 6.293, 25.655], [0.378, 1.684, 25.668], [5.711, 8.532, 14.56], [3.804, 9.589, 16.939], [2.032, 5.312, 26.232], [2.121, 3.689, 29.856], [7.372, 1.284, 27.844], [0.544, 7.208, 22.48], [3.876, 6.539, 27.85], [0.36, 1.288, 27.849], [2.793, 2.261, 22.842], [5.62, 5.128, 28.332], [0.365, 9.259, 28.05], [7.37, 6.537, 27.853], [2.143, 7.778, 21.069], [3.866, 9.259, 28.043], [9.116, 3.688, 29.864], [9.016, 4.331, 24.358], [4.308, 1.722, 25.78], [3.869, 7.79, 29.436], [9.256, 9.62, 24.298], [0.367, 7.792, 29.443], [9.118, 5.129, 28.34], [1.849, 10.476, 26.01], [5.619, 1.245, 29.796], [7.368, 7.789, 29.44], [3.866, 1.284, 27.844], [2.327, 5.406, 19.37], [7.37, 9.256, 28.045], [5.619, 6.495, 29.809], [0.89, 4.329, 20.399], [0.366, 2.541, 29.434], [5.844, 2.742, 26.162], [5.618, 10.373, 28.327], [0.37, 6.54, 27.858], [9.116, 8.94, 29.868], [2.116, 10.376, 28.332], [5.615, 3.687, 29.856], [7.569, 1.698, 25.762], [7.627, 2.789, 23.971], [7.478, 0.327, 24.144], [9.134, 5.623, 26.136], [2.116, 1.249, 29.8], [9.116, 10.376, 28.333], [7.092, 6.583, 25.646], [2.121, 5.13, 28.334], [4.331, 1.882, 18.263], [9.114, 1.246, 29.807], [5.607, 0.044, 26.189], [2.475, 7.925, 26.24], [2.765, 1.297, 15.724], [6.299, 3.763, 22.04], [5.26, 7.57, 24.979], [10.332, 5.934, 23.908], [6.606, 9.098, 19.818], [0.291, 2.461, 12.751], [0.448, 5.027, 12.163], [9.121, 0.253, 26.229], [9.554, 8.445, 22.721], [3.868, 7.583, 18.834], [5.513, 5.429, 26.259], [2.625, 2.956, 20.213], [1.245, 9.34, 15.629], [0.125, 2.431, 20.955], [7.366, 6.285, 21.138], [1.797, 4.642, 22.354], [8.198, 3.592, 16.876], [5.218, 1.765, 20.945], [3.633, 4.542, 24.304], [7.616, 4.641, 21.29], [9.356, 4.708, 17.388], [6.442, 8.226, 17.337], [1.809, 3.844, 14.476], [4.999, 4.179, 19.53], [6.258, 7.36, 15.925], [1.652, 0.386, 18.07], [9.606, 1.08, 20.473], [3.993, 9.865, 20.304], [10.447, 10.149, 20.689], [0.124, 6.065, 20.902], [2.278, 3.584, 23.702], [9.202, 2.895, 25.937], [10.299, 5.162, 16.07], [2.362, 7.176, 19.437], [7.727, 6.648, 15.51], [2.391, 10.437, 16.625], [8.502, 10.08, 16.43], [7.856, 3.96, 19.765], [1.228, 7.839, 18.394], [2.129, 9.072, 24.824], [3.759, 9.514, 24.376], [9.037, 0.501, 15.138], [4.29, 2.674, 19.738], [5.099, 6.165, 16.165], [10.138, 1.646, 15.697], [5.345, 9.064, 20.922], [8.604, 6.074, 18.022], [1.103, 7.818, 13.264], [2.406, 2.454, 25.474], [0.535, 3.402, 24.272], [1.443, 9.295, 23.267], [5.052, 3.061, 10.862], [1.496, 3.638, 12.863], [2.111, 7.112, 24.085]]}, "structure_after_r2SCAN": {"cell_angstrom": [10.5, 10.5, 35.0], "elements": "O Si O Si O O Si Si O Si O Si O O O O Si O O O O Si Si O O O Si O O O O O Si O O O O Si O O O O Si O O Si Si Si O O O Si O O Si O O O O O O Si Si O O O O O Si Si Si Si O O O O O Hf O Hf O Hf O O O O Hf O O O Hf O O O Hf Hf O O O O O Hf O O O Hf O O O O O Hf Hf Hf Hf Hf Hf O O Hf O O O O Hf Hf O Hf O O Hf O Hf O O O O Hf Hf Hf O O O O O O O O O O O O O O O O O O O O O O O Tc Tc O O O Tc O Tc O O O Tc O O Tc O Tc O O O Tc O Tc Tc O O Tc O O O O O O Tc O", "tags": "110001111000001110101000011001101010100010010100000011001001111111111100121211121111221212211211111221221222122112122122212212122222111122121211111111111111111111111111111111111111111111111111111111", "positions_angstrom": [[6.465, 9.481, 22.9], [6.33, 2.529, 11.761], [5.775, 4.204, 5.393], [0.482, 7.724, 6.036], [7.397, 4.171, 7.403], [2.769, 3.563, 9.737], [5.703, 10.231, 10.939], [2.453, 8.555, 12.435], [6.477, 3.914, 12.661], [7.151, 4.893, 5.956], [1.87, 5.605, 8.272], [2.647, 4.184, 8.282], [4.549, 8.046, 6.294], [10.038, 4.964, 7.268], [7.325, 2.706, 9.487], [6.078, 5.658, 10.685], [5.912, 6.919, 9.724], [0.224, 9.252, 5.492], [7.352, 7.725, 9.666], [6.677, 8.81, 7.407], [5.767, 1.002, 11.941], [1.114, 0.074, 5.945], [10.056, 5.0, 5.637], [2.691, 8.866, 8.198], [0.391, 0.531, 7.313], [3.164, 4.873, 11.955], [3.544, 3.504, 11.147], [0.072, 7.45, 7.612], [1.223, 1.496, 5.164], [10.15, 6.038, 9.775], [9.685, 3.641, 10.487], [8.544, 4.627, 5.132], [3.408, 8.847, 9.706], [0.797, 4.043, 5.156], [2.334, 10.062, 13.143], [3.434, 2.932, 5.448], [6.836, 10.21, 9.741], [5.918, 7.465, 6.925], [4.088, 4.281, 7.547], [10.306, 6.548, 5.154], [3.81, 7.808, 12.886], [8.363, 1.619, 7.498], [0.286, 5.98, 8.292], [7.942, 2.109, 11.709], [2.669, 10.062, 5.998], [6.813, 5.41, 12.12], [9.507, 0.617, 8.12], [7.537, 9.067, 8.753], [5.611, 6.534, 8.218], [2.092, 7.518, 5.984], [8.942, 9.605, 8.225], [4.738, 3.371, 6.35], [8.138, 1.9, 14.505], [9.628, 1.212, 9.644], [7.131, 2.637, 7.888], [1.788, 3.089, 7.41], [8.413, 5.573, 11.838], [5.706, 2.26, 7.121], [6.842, 6.506, 5.988], [6.224, 6.573, 13.082], [4.251, 10.185, 10.152], [8.72, 2.365, 10.332], [5.411, 7.984, 13.105], [4.521, 7.703, 10.009], [2.679, 2.581, 12.201], [2.256, 8.591, 10.826], [5.954, 8.96, 11.931], [10.132, 10.393, 13.75], [1.005, 9.547, 13.97], [9.771, 5.144, 11.075], [1.808, 2.898, 5.772], [3.081, 8.616, 6.632], [5.529, 0.903, 24.458], [2.612, 8.589, 30.357], [9.501, 3.918, 22.71], [6.112, 8.587, 30.352], [7.936, 5.2, 24.612], [1.006, 6.235, 26.222], [9.396, 0.914, 19.173], [4.363, 2.189, 29.919], [10.866, 0.425, 24.547], [6.38, 9.135, 24.973], [8.56, 0.877, 21.86], [0.606, 8.145, 25.832], [4.365, 3.659, 28.528], [7.865, 3.658, 28.537], [6.975, 1.353, 23.161], [2.621, 6.146, 30.301], [11.039, 4.147, 18.933], [0.862, 3.662, 28.54], [7.862, 2.185, 29.923], [5.147, 7.16, 21.888], [8.105, 8.125, 25.54], [9.612, 6.145, 30.308], [4.287, 5.922, 26.147], [0.872, 1.348, 26.156], [5.696, 8.616, 14.577], [3.73, 9.265, 16.897], [2.533, 4.972, 26.72], [2.616, 3.337, 30.348], [7.866, 0.932, 28.337], [0.979, 6.899, 22.957], [4.371, 6.187, 28.342], [0.855, 0.936, 28.342], [3.282, 1.901, 23.326], [6.115, 4.776, 28.825], [0.86, 8.907, 28.543], [7.865, 6.185, 28.346], [2.352, 7.663, 21.458], [4.361, 8.907, 28.536], [9.61, 3.336, 30.356], [9.478, 4.002, 24.843], [4.809, 1.366, 26.275], [4.364, 7.438, 29.929], [9.739, 9.279, 24.79], [0.862, 7.44, 29.936], [9.612, 4.777, 28.832], [2.329, 10.108, 26.48], [6.114, 0.893, 30.289], [7.863, 7.437, 29.933], [4.361, 0.932, 28.337], [2.956, 5.273, 19.941], [7.865, 8.904, 28.538], [6.114, 6.143, 30.302], [1.426, 4.072, 20.678], [0.861, 2.189, 29.927], [6.333, 2.389, 26.658], [6.114, 10.021, 28.82], [0.865, 6.188, 28.351], [9.61, 8.588, 30.361], [2.611, 10.024, 28.825], [6.11, 3.335, 30.349], [8.061, 1.351, 26.245], [8.068, 2.46, 24.466], [7.982, -0.008, 24.605], [9.621, 5.29, 26.632], [2.611, 0.897, 30.293], [9.611, 10.024, 28.826], [7.582, 6.26, 26.154], [2.616, 4.778, 28.826], [4.672, 1.165, 18.828], [9.609, 0.894, 30.3], [6.096, -0.316, 26.681], [2.981, 7.571, 26.706], [2.991, 1.269, 16.102], [6.782, 3.408, 22.433], [5.739, 7.234, 25.482], [10.831, 5.579, 24.403], [6.634, 8.779, 20.151], [0.557, 2.852, 13.346], [0.507, 5.235, 12.144], [9.612, -0.092, 26.716], [9.988, 8.103, 23.204], [4.054, 7.726, 19.234], [6.012, 5.082, 26.754], [3.105, 2.658, 20.618], [1.221, 9.537, 15.589], [0.467, 2.234, 21.098], [7.763, 5.987, 21.687], [2.307, 4.249, 22.786], [8.75, 3.834, 17.166], [5.637, 1.378, 21.465], [4.111, 4.191, 24.762], [8.093, 4.352, 21.745], [9.847, 4.955, 17.772], [6.44, 8.917, 17.394], [2.178, 4.604, 14.47], [5.553, 3.558, 19.726], [6.308, 7.806, 16.159], [1.752, 0.096, 18.264], [9.936, 0.852, 20.744], [4.206, 9.665, 21.178], [10.803, 9.943, 20.955], [0.598, 5.675, 21.425], [2.746, 3.247, 24.141], [9.686, 2.556, 26.421], [10.708, 5.611, 16.49], [2.67, 7.024, 19.856], [7.82, 7.134, 15.862], [2.444, 10.331, 16.754], [8.532, 10.25, 16.12], [8.43, 3.772, 20.202], [1.413, 7.37, 18.81], [2.626, 8.716, 25.3], [4.24, 9.14, 24.847], [9.294, 0.864, 15.129], [4.734, 2.169, 20.163], [5.258, 6.577, 16.611], [10.437, 1.709, 16.034], [5.59, 8.738, 21.462], [9.019, 6.178, 18.57], [1.084, 8.065, 13.241], [2.905, 2.092, 25.948], [1.027, 3.048, 24.74], [1.898, 8.948, 23.76], [5.052, 3.062, 10.844], [1.677, 4.06, 12.995], [2.571, 6.792, 24.564]]}, "run_times": ["melt and quench of 2 cells with the learned potential PET-MAD, 64 runs (198 atoms): 2,517 to 8,341 s each on 4 vCPUs (AMD EPYC, Intel Xeon).", "r²SCAN relaxation, 91 runs (198 atoms): 390 to 1,770 s each on 16 vCPUs (AMD EPYC, Intel Xeon).", "HSE06 single point (198 atoms): 1,706 s on 16 vCPUs (AMD EPYC).", "r²SCAN relaxation, 2 runs (198 atoms): 1,779 to 1,845 s each on 16 vCPUs (AMD EPYC, Intel Xeon)."]}